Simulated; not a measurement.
{"formula": "BaZnSn2S6", "space_group": "C2/c", "property": "spin–orbit splittings at the band edges", "method": {"name": "r²SCAN with spin–orbit coupling", "program": "dft", "known_error": "In our tests on 11 semiconductors with no atom heavier than tellurium, r²SCAN's split-off energies were typically 5% under the measured ones (in Carrier and Wei, arXiv:cond-mat/0403409), while its gaps are usually too narrow, and its spin splittings have had only one test against measurement (Sakano et al., arXiv:1205.3005)."}, "notes": ["The bands, and so the gap, were made self-consistent with spin–orbit coupling, with no atom moved.", "The crystal has an inversion, which with time reversal keeps every level twofold, so no band's spins are split.", "The remaining notes are on the crystal's structure and ground state.", "The gap in r²SCAN+rVV10 is typically 20 to 30% too narrow, by our tests."], "structure": {"cell": {"a": 14.096, "b": 11.77, "c": 6.894, "beta": 116.11}, "sites": [["Ba", "4e", 0, 0.1933, 0.25], ["Zn", "4e", 0, 0.6435, 0.25], ["Sn", "8f", 0.233, 0.1022, 0.8917], ["S", "8f", 0.0981, 0.419, 0.1022], ["S", "8f", 0.1276, 0.0221, 0.0548], ["S", "8f", 0.1532, 0.2798, 0.7186]], "relaxed_in": "r²SCAN+rVV10", "starting_structure": "a calculated one from the Alexandria database"}, "values": {"r²SCAN_gap_without_the_coupling_eV": 1.73, "r²SCAN_gap_with_the_coupling_eV": 1.73, "valence_top_at": "Γ", "conduction_bottom_at": "Γ", "valence_spin_splitting_meV": 0, "valence_spin_splitting_coefficient_α_eV_Å": 0, "conduction_spin_splitting_meV": 0, "conduction_spin_splitting_coefficient_α_eV_Å": 0}, "ground_state": {"method": "r²SCAN+rVV10", "program": "dft", "energy_above_hull_meV_per_atom": 91, "magnetic_order": "none"}, "notes_on_the_results": {"notes": ["Without the coupling, neither edge is a threefold level that lies clear of the other bands, so no split-off energy is given."]}, "run_times": {"this_property": ["r²SCAN single point (20 atoms, 24 k-points): 17 s on 4 vCPUs (AMD EPYC).", "r²SCAN single point (20 atoms, 90 k-points): 12 s on 16 vCPUs (AMD EPYC).", "r²SCAN single point with band energies (20 atoms, 24 k-points, bands at 65 k-points): 19 s on 16 vCPUs (AMD EPYC).", "r²SCAN single point with band energies (20 atoms, 24 k-points, bands at 5 k-points): 19 s on 4 vCPUs (AMD EPYC).", "r²SCAN+SOC single point with band energies (20 atoms, 24 k-points, with a search for the band edges over many further k-points): 24 s on 16 vCPUs (AMD EPYC).", "Together these used 17 vCPU-minutes."]}}